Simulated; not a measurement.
{"formula": "La6Zn23", "space_group": "Fm-3m", "property": "relaxed structure and formation energy", "method": {"name": "r²SCAN", "program": "dft", "known_error": "On alloys and other crystals with few anions or none in our tests, it missed measured formation enthalpies by 0.05 eV per atom and volumes by 1.5% on average. Its competing phases and elements may have used any of our builds. Put on one zero, their energies agreed within 0.13 meV per atom in nine of ten, but about one magnetic run in fifty ended in another state."}, "notes": ["A learned potential took the relaxation's first steps, and DFT finished it. No distortion of lower symmetry was looked for, except any that an order of spins or orbitals brings, so the crystal may be unstable against one.", "The hull is built from a list of measured and predicted phases of these elements, in the same method. Most of those were relaxed by a learned potential and then loosely by DFT, which in a few left the potential's cell as it was.", "The states at the Fermi level are averaged over about 0.1 eV.", "A label such as Zn1 counts that element's sites, in the structure's order.", "The formation energy is relative to double hcp La and hcp Zn.", "Our list of phases has no other structure of this formula, so none was compared."], "values": {"formation_energy_eV_per_atom": -0.318, "energy_above_hull_meV_per_atom": 56, "cohesive_energy_eV_per_atom": 2.3, "band_gap_eV": 0.0, "states_at_fermi_level_per_eV_per_atom": 0.42, "unenhanced_sommerfeld_coefficient_mJ_per_K2_per_mol_of_atoms": 0.99, "density_g_per_cm3": 7.07, "volume_Å3_per_atom": 18.93, "magnetic_order": "none", "dimensions_of_bonding": 3, "is_polar": false, "nearest_neighbours_Å": {"Zn–Zn": 2.66, "La–Zn": 3.1}, "neighbours": {"La": "12 Zn (4 at 3.10, 4 at 3.27 and 4 at 3.28 Å) and 4 La at 3.97 Å [1 more Zn at 3.69 Å]", "Zn1": "8 Zn at 2.85 Å [cube]", "Zn2": "8 Zn (4 at 2.66 and 4 at 2.80 Å) and 4 La at 3.28 Å [icosahedron]", "Zn3": "10 Zn (7 at 2.73 to 2.85 and 3 at 3.29 Å) and 3 La at 3.10 Å", "Zn4": "9 Zn (3 at 2.66 and 6 at 2.73 Å) and 3 La at 3.27 Å [icosahedron]"}, "lowest_mixture_of_other_formulas": [{"formula": "LaZn4", "space_group": "Cmcm", "share_of_atoms": 0.948, "formation_energy_eV_per_atom": -0.372, "structure_is_from": "the Materials Project"}, {"formula": "LaZn2", "space_group": "Imma", "share_of_atoms": 0.052, "formation_energy_eV_per_atom": -0.4, "structure_is_from": "the Materials Project"}], "energy_above_that_mixture_meV_per_atom": 56}, "structure": {"cell": {"a": 12.999}, "sites": [["La", "24e", 0.2841, 0, 0], ["Zn", "4a", 0, 0, 0], ["Zn", "24d", 0, 0.25, 0.25], ["Zn", "32f", 0.1265, 0.1265, 0.1265], ["Zn", "32f", 0.3243, 0.3243, 0.3243]], "relaxed_in": "r²SCAN", "before_relaxation": {"source": "a guess, made by putting other elements into another crystal's structure, and relaxing or resizing it with learned potentials", "space_group": "Fm-3m", "cell": {"a": 13.065}, "sites": [["La", "24e", 0.2735, 0, 0], ["Zn", "4a", 0, 0, 0], ["Zn", "24d", 0, 0.25, 0.25], ["Zn", "32f", 0.1302, 0.1302, 0.1302], ["Zn", "32f", 0.3269, 0.3269, 0.3269]]}}, "notes_on_the_results": {"notes": ["No lower state came from starting with parallel or opposed spins. The first, coarse run had moments, which died in the relaxation."]}, "run_times": {"relaxation_and_ground_state": ["The learned potential PET-MAD, first guess at the structure, which DFT may not use (29 atoms): 21 s on 4 vCPUs (AMD EPYC).", "r²SCAN single point, 2 runs (29 atoms): 19 s (4×4×4 k-mesh, light settings) and 33 s (16 k-points, spin-polarised) on 4 vCPUs (Intel Xeon).", "r²SCAN single point, 9 runs: from 12 s (29 atoms, 6×6×6 k-mesh) to 34 s (58 atoms, 32 k-points, spin-polarised, light settings) on 16 vCPUs (Intel Xeon), summing to 3.0 min.", "r²SCAN relaxation, 2 runs (29 atoms, 4×4×4 k-mesh, spin-polarised): 35 s (5 steps) and 60 s (8 steps) on 16 vCPUs (Intel Xeon).", "r²SCAN single point with band energies (29 atoms, 5×5×5 k-mesh, bands at 32 k-points): 14 s on 16 vCPUs (Intel Xeon).", "Together these used 82 vCPU-minutes."]}}